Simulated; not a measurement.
{"film": "amorphous In–Ga–Zn oxide (In:Ga:Zn = 5:1:6)", "defect": "one added H", "method": "Plane-wave PAW DFT in VASP 6.6.1, with the potentials In_d, Ga_d_GW, Zn, O and H, at 450 eV, in a periodic amorphous cell of about 72 metal atoms, made self-consistent at the one k-point (¼, ¼, ¼). Each run begins with a rough one in PBEsol, which in a charged cell gives a BRMIX warning, as it starts from neutral atoms. Every run is a single point at a structure that r²SCAN relaxed in our DFT code, in a cell that a learned potential had quenched. A defect's structure is a minimum from a search about one site. It needn't be the lowest there, nor its charge the stable one. The cell has one defect for about 100 O, and a uniform background cancels any charge. Its O are matched to the perfect film's by the least movement, which also names any vacant site, and a distance from the defect is from the nearest of that site and its H. r²SCAN and LAK are meta-GGAs, and HSE06 is a screened hybrid. A quadrupole coupling, as NMR sees it, is C_Q = eQV_zz/h, where V_zz is the largest principal value in size of the electric field gradient at the nucleus, with the atoms at rest and no spin. η is that tensor's asymmetry, from 0 to 1, and near 1 the sign of C_Q means little. Q is 2.85783 for ²H, −25.58 for ¹⁷O, 772 for ¹¹⁵In, 107 for ⁷¹Ga and 122 for ⁶⁷Zn, in mb (Pyykkö, Mol. Phys. 116, 1328, 2018), the last good to 8%. The cores are frozen, so their polarisation is left out. The atoms described are any H, any hydroxyl's O, the nearest metal to any H on metal and, where electrons are trapped, the nearby metal or pair of metals whose spheres gain most s electrons in r²SCAN. Beside an H, those must also match the metals that hold the electrons in our DFT code. If that leaves no O or no metal, the most changed one is added, which is that within 4 Å whose 1s level the defect moves most, up or down. In, Ga and Zn count as bonded to O within 2.65, 2.35 and 2.5 Å, and to H within 2.45, 2.2 and 2.25, and H to O within 1.3.", "film's_making": "The film is modelled by 7 cubic, periodic and stoichiometric cells of 162 atoms, with no surface and no hydrogen of their own. A learned potential cooled each from a melt, at 10 K/ps from 1,900 to 700 K, at no pressure. 1 more of this film's cells was dropped for beginning to crystallise. r²SCAN relaxed the cells to zero pressure, though a cube keeps a shear stress of about 1 GPa, and aged them: it put a vacancy (neutral, and +2) or a proton at each O, or a hydride beside each metal atom, relaxed, undid that and relaxed again, and kept any form that was over 0.04 eV lower with no O–O or metal–metal bond. A wider search can still find lower ones. A sputtered or ALD film isn't made so, and its structure may differ.", "known_errors": "Against PySCF's r²SCAN with all electrons in 11 small molecules, the gradients at In, Ga and Zn were on average 10 to 12% too small with the usual potentials, and 2 to 4% with semicore ones, which free the next s and p shells. With either they were about 4% too small at O, and 3% too large at H. In four cells of amorphous InGaZnO₄, semicore potentials raised In's by 10%, Ga's by 9% and Zn's by 4%. No value here is corrected for that. In five defects' cells with the usual potentials, a cutoff of 600 eV or four k-points moved an element's in r²SCAN by under 1% on average. No larger cell was tried, and no second code has repeated a film.", "lab_check": "Against seven measured couplings of Zn, Ga and O in crystalline oxides and hydroxides, r²SCAN's median miss was 20%, which misses our bar of 15%, LAK's 20% and HSE06's 18%. r²SCAN's were 20 to 26% too small at three Ga, 43% at the one Zn, and up to 17% too large at three O. With semicore potentials, which we tried afterwards, its median miss was 18%. We found none at In or H, or in a film.", "series": "Quadrupole couplings: added H atoms in amorphous In–Ga–Zn oxide (In:Ga:Zn = 5:1:6)", "cell": {"name": "cell 2, site 133", "atoms_with_no_defect": "In30 Ga6 Zn36 O90", "side_Å": 12.76, "film's_density_g/cm³": 6.14}, "charge": "−1", "hydrogen_is": "H on metal", "atoms_within_4_Å_of_the_defect_or_described_below,_by_their_numbers_in_this_cell,_xyz_in_Å": "H 162: 0.00 0.00 0.00; Zn 59: 0.27 -0.95 1.36; In 15: 1.42 0.09 -1.35; O 114: -2.30 -1.11 -0.77; O 153: 1.34 -2.01 -1.20; O 119: -0.36 0.73 -2.61; O 134: 2.10 -0.53 1.73; O 80: 1.98 1.94 -0.49; In 4: -0.77 -2.51 -1.03; O 96: -1.74 2.23 -0.22; O 158: -1.31 -0.74 2.46; In 7: -2.28 0.84 -1.69; O 159: -0.07 -2.90 1.01; Zn 40: -2.68 -1.13 1.16; O 149: 0.34 2.09 2.32; Zn 62: 2.13 1.55 1.75; Zn 37: -0.96 0.99 3.16; Zn 60: 0.95 3.48 -0.45; O 146: 3.57 -0.26 -1.13; Zn 47: 3.73 -0.91 0.70; In 24: 1.91 -3.43 0.38", "about_this_form": ["This form came from a search for H on metal, which usually isn't the lowest at this charge: in r²SCAN a hydroxyl beside a metal–metal bond is often lower."], "nuclei": [{"nucleus": "²H of atom 162", "is": "an H on metal", "neighbours_(and_how_many_O_each_metal_has)": "Zn at 1.68 Å (3 O), In at 1.96 Å (5 O); nearest O at 2.67 and 2.70 Å", "C_Q_MHz": {"r²SCAN": 0.047, "LAK": 0.049, "HSE06": 0.049}, "η": {"r²SCAN": 0.47, "LAK": 0.48, "HSE06": 0.47}}, {"nucleus": "¹⁷O of atom 153", "is": "the most changed O within 4 Å", "neighbours_(and_how_many_O_each_metal_has)": "In at 2.11 Å (5 O), In at 2.17 Å (5 O), In at 2.20 Å (5 O)", "from_the_defect_Å": 2.7, "in_the_perfect_film": "In at 2.05 Å (5 O), Zn at 2.07 Å (4 O), In at 2.12 Å (5 O), In at 2.44 Å (5 O)", "moved_from_there_Å": 1.02, "in_the_perfect_film_in_r²SCAN": {"C_Q_MHz": -2.76, "η": 0.2}, "C_Q_MHz": {"r²SCAN": 3.28, "LAK": 3.06, "HSE06": 3.45}, "η": {"r²SCAN": 0.66, "LAK": 0.65, "HSE06": 0.66}}, {"nucleus": "⁶⁷Zn of atom 59", "is": "the nearest metal to an H on metal", "neighbours": "O at 1.91, 1.94 and 2.01 Å; H at 1.68 Å; nearest metal Zn at 2.91 Å", "from_the_defect_Å": 1.68, "in_the_perfect_film": "O at 1.89, 1.89, 2.04 and 2.07 Å; nearest metal Zn at 2.88 Å", "moved_from_there_Å": 0.28, "in_the_perfect_film_in_r²SCAN": {"C_Q_MHz": 34.2, "η": 0.67}, "C_Q_MHz": {"r²SCAN": -18.0, "LAK": -18.1, "HSE06": -18.7}, "η": {"r²SCAN": 0.41, "LAK": 0.43, "HSE06": 0.39}}], "other_atoms_within_4_Å": {"columns": "the atom (and its neighbours), its distance from the defect in Å, C_Q in MHz in the perfect film in r²SCAN, the same here in r²SCAN, LAK and HSE06, and η here in r²SCAN", "rows": ["In 15 (5 O and 1 H, was 5 O) 1.96 126 192 191 202 0.60", "O 114 (In2Zn2) 2.67 -2.17 2.11 1.97 2.26 0.91", "O 119 (In4) 2.74 1.36 1.74 1.67 1.83 0.57", "O 134 (Zn4) 2.77 2.14 1.71 1.64 1.73 0.96", "O 80 (In2Zn2) 2.82 3.15 2.50 2.32 2.65 0.88", "In 4 (5 O) 2.82 151 -150 -148 -159 0.56", "O 96 (InGaZn) 2.83 -3.39 -3.43 -3.30 -3.55 0.53", "O 158 (Zn4) 2.89 -1.06 -0.64 0.63 -0.65 0.95", "In 7 (5 O) 2.96 -173 -164 -161 -176 0.16", "O 159 (In3Zn) 3.07 -2.25 1.37 1.31 1.44 0.38", "Zn 40 (4 O) 3.13 -16.5 18.0 18.3 18.5 0.85", "O 149 (GaZn2) 3.14 4.01 3.99 3.71 4.17 0.60", "Zn 62 (5 O) 3.16 -14.6 -15.2 -15.5 -15.7 0.60", "Zn 37 (4 O) 3.44 14.7 17.1 17.2 17.5 0.48", "Zn 60 (3 O, was 4 O) 3.64 31.4 44.5 45.2 45.1 0.59", "O 146 (In3Zn) 3.76 -2.74 -2.47 -2.39 -2.53 0.61", "Zn 47 (4 O) 3.90 9.9 9.4 9.5 9.7 0.72", "In 24 (5 O) 3.94 256 -150 -149 -159 0.83"]}, "run_times": ["r²SCAN ground state, with core levels and field gradients, in VASP, 2 runs (162 to 163 atoms): 599 to 818 s each on 16 vCPUs (AMD EPYC).", "LAK ground state, with core levels and field gradients, in VASP (163 atoms): 553 s on 16 vCPUs (AMD EPYC).", "HSE06 ground state, with core levels and field gradients, in VASP (163 atoms): 2,970 s on 16 vCPUs (Intel Xeon)."]}